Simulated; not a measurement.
{"formula": "Sn6SeS5", "space_group": "C2/m", "property": "Mössbauer parameters", "of": {"nucleus": "119Sn"}, "method": {"name": "r²SCAN+rVV10", "program": "dft", "known_error": "These runs use's own PAW data, which differ from the ground state's."}, "notes": ["The parameters are for atoms at rest. Velocities are for the γ ray of 23.87 keV. The splitting has the sign of eQVzz, for the excited level's tabulated quadrupole moment Q of −132 mb (Stone, IAEA, INDC(NDS)-0833, 2021). A site's number counts its element's sites in the structure's order.", "The isomer shift is against CaSnO₃ or SnO₂, from the density at the nucleus by a straight line that is fitted to the measured shifts of 27 sites. How well it ranks similar crystals hasn't been tested.", "Spin–orbit coupling is left out, which can move the gradients at and beside Sn. In our tests it moved some heavy elements' by next to nothing, and Bi's in Bi₂Se₃ by over half.", "The remaining notes are on the crystal's structure and ground state.", "The ground state's two gaps alone don't show whether spin–orbit coupling has inverted the bands."], "caution": "The crystal's structure or ground state is in some doubt; see the notes after the results.", "structure": {"cell": {"a": 7.109, "b": 12.351, "c": 7.121, "beta": 109.59}, "sites": [["Sn", "4i", 0.2536, 0, 0.7425], ["Sn", "8j", 0.2457, 0.3301, 0.7487], ["Se", "2a", 0, 0, 0], ["S", "2d", 0, 0.5, 0.5], ["S", "4g", 0, 0.3302, 0], ["S", "4h", 0, 0.1619, 0.5]], "relaxed_in": "r²SCAN+rVV10", "starting_structure": "a calculated one from the Alexandria database"}, "values": {"sites": {"Sn1": {"isomer_shift_mm_per_s": 3.76, "quadrupole_splitting_mm_per_s": 0.21, "Vzz_1e21_V_per_m2": -2.54, "asymmetry": 0.08, "Vzz_axis": "along its bonds to S and Se"}, "Sn2": {"isomer_shift_mm_per_s": 3.78, "quadrupole_splitting_mm_per_s": 0.15, "Vzz_1e21_V_per_m2": -1.67, "asymmetry": 0.79, "Vzz_axis": "along its bonds to S and Se"}}, "mean_isomer_shift_mm_per_s": 3.78}, "ground_state": {"method": "r²SCAN+rVV10", "program": "dft", "energy_above_hull_meV_per_atom": 86, "magnetic_order": "none"}, "notes_on_the_results": {"notes": ["By Löwdin's projections in the DFT code, Sn1's valence shell holds 1.88 s and 1.69 p electrons, of which the p orbital along the axis of Vzz holds 0.58 electrons, and the two across it 0.55 each on average; Sn2's valence shell holds 1.88 s and 1.68 p electrons, of which the p orbital along the axis of Vzz holds 0.57 electrons, and the two across it 0.55 each on average. These counts move charge from anions to cations, so they compare only between sites with like neighbours, and to about 0.03 electron. In our tests an imbalance of under 0.2 electron followed the gradient poorly. In a few test crystals an s electron was worth about +3.6 mm/s of shift, and a p electron −0.4.", "The remaining notes are on the crystal's structure and ground state.", "The ground state's bands, in r²SCAN+rVV10, touch or overlap only slightly, and that functional can close a real gap."]}, "run_times": {"this_property": ["r²SCAN+rVV10 single point with electric field gradients (12 atoms, 9×9×9 k-mesh): 95 s on 4 vCPUs (Intel Xeon).", "r²SCAN+rVV10 single point with electric field gradients on a coarser k-mesh as a check (12 atoms, 288 k-points): 44 s on 4 vCPUs (Intel Xeon).", "r²SCAN+rVV10 single point (12 atoms, 135 k-points): 12 s on 16 vCPUs (AMD EPYC).", "Together these used 12 vCPU-minutes."]}}